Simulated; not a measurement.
{"formula": "Cd3BeTe4", "space_group": "I-42m", "property": "infrared spectrum", "method": {"name": "r²SCAN+rVV10, from the harmonic vibrations at Γ and the Born charges, with the response to a field in r²SCAN", "program": "dft", "known_error": "In our tests of r²SCAN on 200 measured infrared and Raman lines of 41 crystals, half of the frequencies were within 1.6% and nine in ten within 7%, soft ones worst, but no intensity was compared with a measurement."}, "notes": ["By symmetry, the optical modes are 2A1 + 2B1, seen in Raman spectra alone; 4B2 + 6E, seen in both Raman and infrared spectra; and A2, seen in neither.", "Only a few kinds of bond are examined in naming a mode's motion, so it may also stretch others.", "The lines are at their harmonic, transverse frequencies. Stability away from Γ wasn't calculated. Intensities are areas, averaged over directions and for a mole of the formula as it's written. A relative one has the largest as 100, and is null where symmetry forbids the line. Brackets give the direction of the field that is absorbed. Only the main shares of the kinetic energy are given.", "The values leave out spin–orbit coupling.", "The remaining notes are on the crystal's structure and ground state.", "The gap in r²SCAN+rVV10 is typically 20 to 30% too narrow, by our tests.", "With spin–orbit coupling a gap in r²SCAN+rVV10 is usually too narrow, so it needn't be nearer the real one than the gap without."], "values": {"infrared_active_lines": 10, "strongest_line_cm-1": 404, "its_intensity_km_per_mol": 687, "total_intensity_km_per_mol": 1619, "highest_polar_longitudinal_frequency_cm-1": 429, "lines": [{"frequency_cm-1": 40, "symmetry": "E (⊥ c)", "relative_intensity": 0, "raman_active": true, "kinetic_energy": "Cd 57%, Te 43%"}, {"frequency_cm-1": 50, "symmetry": "B1", "relative_intensity": null, "raman_active": true, "kinetic_energy": "Cd 66%, Te 34%"}, {"frequency_cm-1": 63, "symmetry": "B2 (∥ c)", "relative_intensity": 1, "raman_active": true, "kinetic_energy": "Cd 59%, Te 39%"}, {"frequency_cm-1": 67, "symmetry": "E (⊥ c)", "relative_intensity": 2, "raman_active": true, "kinetic_energy": "Cd 52%, Te 46%"}, {"frequency_cm-1": 125, "symmetry": "A1", "relative_intensity": null, "raman_active": true, "kinetic_energy": "Te 100%", "motion": "bends BeTe₄ groups"}, {"frequency_cm-1": 126, "symmetry": "A2", "relative_intensity": null, "raman_active": false, "kinetic_energy": "Te 100%", "motion": "turns BeTe₄ groups"}, {"frequency_cm-1": 134, "symmetry": "E (⊥ c)", "relative_intensity": 38, "raman_active": true, "kinetic_energy": "Cd 70%, Te 30%", "motion": "stretches Cd–Te"}, {"frequency_cm-1": 139, "symmetry": "A1", "relative_intensity": null, "raman_active": true, "kinetic_energy": "Te 100%", "motion": "stretches Be–Te symmetrically"}, {"frequency_cm-1": 141, "symmetry": "B2 (∥ c)", "relative_intensity": 18, "raman_active": true, "kinetic_energy": "Te 64%, Cd 36%", "motion": "stretches Cd–Te"}, {"frequency_cm-1": 145, "symmetry": "B2 (∥ c)", "relative_intensity": 12, "raman_active": true, "kinetic_energy": "Cd 65%, Te 34%", "motion": "stretches Cd–Te"}, {"frequency_cm-1": 148, "symmetry": "E (⊥ c)", "relative_intensity": 1, "raman_active": true, "kinetic_energy": "Te 58%, Cd 42%", "motion": "stretches Cd–Te"}, {"frequency_cm-1": 151, "symmetry": "E (⊥ c)", "relative_intensity": 19, "raman_active": true, "kinetic_energy": "Te 60%, Cd 40%", "motion": "stretches Cd–Te"}, {"frequency_cm-1": 168, "symmetry": "B1", "relative_intensity": null, "raman_active": true, "kinetic_energy": "Te 66%, Cd 34%", "motion": "bends BeTe₄ groups"}, {"frequency_cm-1": 404, "symmetry": "E (⊥ c)", "relative_intensity": 100, "raman_active": true, "kinetic_energy": "Be 96%", "motion": "stretches Be–Te antisymmetrically"}, {"frequency_cm-1": 419, "symmetry": "B2 (∥ c)", "relative_intensity": 44, "raman_active": true, "kinetic_energy": "Be 96%", "motion": "stretches Be–Te antisymmetrically"}]}, "structure": {"cell": {"a": 6.305, "c": 12.496}, "sites": [["Cd", "2a", 0, 0, 0], ["Cd", "4d", 0, 0.5, 0.25], ["Be", "2b", 0, 0, 0.5], ["Te", "8i", 0.2248, 0.2248, 0.3857]], "relaxed_in": "r²SCAN+rVV10", "starting_structure": "a calculated one from the Alexandria database"}, "ground_state": {"method": "r²SCAN+rVV10", "program": "dft", "energy_above_hull_meV_per_atom": 15, "magnetic_order": "none"}, "notes_on_the_results": {"notes": ["The Born charges, as means over directions and each element's atoms, are 2.20 for Cd, 1.62 for Be and −2.05 for Te."]}, "run_times": {"this_property": ["r²SCAN+rVV10 finite-difference Γ-point phonons with their ground state (8 atoms, 75 k-points): 47 s on 16 vCPUs (AMD EPYC).", "r²SCAN DFPT permittivity and Born charges with their ground state (8 atoms, 75 k-points, 6×6×6 k-mesh for the density and further k-points of its own for the field's response): 26 s on 16 vCPUs (AMD EPYC).", "Together these used 19 vCPU-minutes."]}}